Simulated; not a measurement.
{"formula": "SrLaMnO4", "space_group": "Cmcm", "property": "relaxed structure and formation energy", "method": {"name": "r²SCAN+U (U = 1.7 eV on Mn)", "program": "dft", "known_error": "On oxides and halides with a U in our tests, it missed measured formation enthalpies by 0.03 eV per atom and volumes by 1% on average. Its competing phases and elements may have used any of our builds. Put on one zero, their energies agreed within 0.13 meV per atom in nine of ten, but about one magnetic run in fifty ended in another state."}, "notes": ["A learned potential took the relaxation's first steps, and DFT finished it. No distortion of lower symmetry was looked for, except any that an order of spins or orbitals brings, so the crystal may be unstable against one.", "The hull is built from a list of measured and predicted phases of these elements, in the same method. Most of those were relaxed by a learned potential and then loosely by DFT, which in a few left the potential's cell as it was.", "The energies of the metals with a U, and of O₂, F₂ and Cl₂, each have a shift that is fitted to measured formation enthalpies.", "A label such as O1 counts that element's sites, in the structure's order.", "The formation energy is relative to fcc Sr (ferromagnetic in r²SCAN, unlike the real metal; the moments lower that metal by about 8 meV per Sr atom), double hcp La, Mn's fitted energy and O₂'s fitted energy.", "The relaxed crystal is itself among the listed phases, one from the Materials Project.", "r²SCAN+U can choose the wrong magnetic order, or give one to a crystal that really has none."], "caution": "Some of these results are doubtful; see the notes after them.", "values": {"formation_energy_eV_per_atom": -3.028, "energy_above_hull_meV_per_atom": 9, "band_gap_eV": 0.0, "states_at_fermi_level_per_eV_per_atom": 0.14, "unenhanced_sommerfeld_coefficient_mJ_per_K2_per_mol_of_atoms": 0.33, "density_g_per_cm3": 6.07, "volume_Å3_per_atom": 13.51, "magnetic_order": "ferromagnetic", "kind_of_order_is_decided_in_this_method": false, "net_moment_μB_per_formula_unit": 4.0, "dimensions_of_bonding": 3, "is_polar": false, "nearest_neighbours_Å": {"Mn–O": 1.92, "La–O": 2.34, "Sr–O": 2.44}, "neighbours": {"Sr": "9 O at 2.44 to 2.74 Å", "La": "9 O (1 at 2.34 and 8 at 2.64 to 2.76 Å)", "Mn": "6 O (4 at 1.92, 1 at 2.08 and 1 at 2.32 Å) [MnO₆ octahedron, uneven bonds]", "O1": "1 Mn at 2.32 Å, 3 La (1 at 2.34 and 2 at 2.76 Å) and 2 Sr at 2.74 Å", "O2": "1 Mn at 2.08 Å, 3 Sr (1 at 2.44 and 2 at 2.73 Å) and 2 La at 2.73 Å", "O3": "2 Mn at 1.92 Å (180° apart), 2 La at 2.64 Å and 2 Sr at 2.67 Å"}, "shortest_distances_of_other_pairs_Å": {"La–Mn": 3.23, "Sr–Mn": 3.27, "Sr–La": 3.67, "Sr–Sr": 3.84, "Mn–Mn": 3.84, "La–La": 3.9}, "lowest_mixture_of_other_formulas": [{"formula": "Sr4Mn2O7", "space_group": "P2_1/c", "share_of_atoms": 0.464, "formation_energy_eV_per_atom": -2.769, "structure_is_by_analogy": true}, {"formula": "LaMnO3", "space_group": "Pnma", "share_of_atoms": 0.357, "formation_energy_eV_per_atom": -3.01, "structure_is_from": "the Materials Project"}, {"formula": "La2O3", "space_group": "P-3m1", "share_of_atoms": 0.179, "formation_energy_eV_per_atom": -3.771, "structure_is_from": "the Materials Project"}], "energy_above_that_mixture_meV_per_atom": 6}, "structure": {"cell": {"a": 5.419, "b": 12.848, "c": 5.433}, "sites": [["Sr", "4c", 0, 0.1055, 0.25], ["La", "4c", 0, 0.3909, 0.25], ["Mn", "4c", 0, 0.7534, 0.25], ["O", "4c", 0, 0.5732, 0.25], ["O", "4c", 0, 0.9154, 0.25], ["O", "8d", 0.25, 0.25, 0]], "relaxed_in": "r²SCAN+U (U = 1.7 eV on Mn)", "before_relaxation": {"source": "a calculated one from the Alexandria database", "space_group": "Cmcm", "cell": {"a": 5.498, "b": 12.84, "c": 5.516}, "sites": [["Sr", "4c", 0, 0.1052, 0.25], ["La", "4c", 0, 0.3905, 0.25], ["Mn", "4c", 0, 0.753, 0.25], ["O", "4c", 0, 0.5717, 0.25], ["O", "4c", 0, 0.9157, 0.25], ["O", "8d", 0.25, 0.25, 0]]}}, "notes_on_the_results": {"notes": ["The states at the Fermi level are averaged over about 0.1 eV. Its bands overlap so little that this average may be what gives it most of them, so they and the Sommerfeld coefficient are only rough.", "Through its 9 O, Sr shares faces with 5 La and 4 Mn, edges with 2 Sr and 2 La, and corners with 8 Sr and 1 Mn. Through its 9 O, La shares faces with 5 Sr and 4 Mn, edges with 2 Sr and 2 La, and corners with 8 La and 1 Mn. Through its 6 O, Mn shares faces with 4 Sr and 4 La, and corners with 1 Sr, 1 La and 4 Mn (Mn–O–Mn 180°).", "The crystal lies 9 meV per atom above another structure of this formula, one from our own calculations in space group Cmmm. That structure has a formation energy of −3.037 eV per atom and 13.6 Å³ per atom, and is listed with 14 atoms in its primitive cell. On its own mesh of k-points, that structure's gap is zero in r²SCAN+U (a full calculation may find another magnetic order, and a gap that differs by about 1 eV).", "The magnetic order is undecided, since the lowest states are too close to rank with confidence.", "Occupations of the d shells' natural orbitals, out of 1 for each spin, with U = 1.7 eV on Mn: Mn, majority 0.99 × 3, 0.89, 0.60 and minority 0.22, 0.17, 0.09, 0.07 × 2.", "The electrons with a U may settle in several states, and this is the lowest that a search found in this cell.", "It has no gap, as the valence and conduction bands overlap, by at least 0.12 eV.", "The crystal comes out as a metal with its U, which suits insulators: a U favours moments, and an order of charges or orbitals that would open a gap can be missed."]}, "run_times": {"relaxation_and_ground_state": ["The learned potential PET-OMat, first guess at the structure, which DFT may not use (14 atoms): 10 s on 4 vCPUs (AMD EPYC).", "r²SCAN+U single point, 9 runs (14 atoms, spin-polarised): from 11 s (36 k-points, light settings) to 26 s (120 k-points, light settings) on 4 vCPUs (AMD EPYC), summing to 2.7 min.", "r²SCAN+U single point, 14 runs (spin-polarised): from 9 s (28 atoms, 72 k-points, light settings) to 69 s (28 atoms, 288 k-points) on 16 vCPUs (AMD EPYC), summing to 5.7 min.", "r²SCAN+U search for the lowest filling of the orbitals, 2 runs (14 atoms, 3×3×3 k-mesh, spin-polarised, light settings): 12 to 66 s each on 4 vCPUs (AMD EPYC).", "r²SCAN+U relaxation, 6 runs (spin-polarised): from 19 s (14 atoms, 200 k-points, 6 steps) to 72 s (28 atoms, 288 k-points, 6 steps) on 16 vCPUs (AMD EPYC), summing to 4.6 min.", "r²SCAN+U single point with band energies, 5 runs (14 atoms, 576 k-points, spin-polarised): from 20 s (bands at 11 k-points) to 57 s (bands at 677 k-points) on 16 vCPUs (AMD EPYC), summing to 2.8 min.", "Together these used 3.8 vCPU-hours."]}}